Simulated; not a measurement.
{"series": "Mn through graphene with no defect, under biaxial tension", "what_changes": "the strain", "about": "These values are gathered from the members' own records, and the series may have further members that aren't given here. A pair of members is compared in the methods that have both. The methods disagree on it if two put it in opposite orders, each by more than any stated margin, and it's otherwise too close to tell if one is within that margin. Signs are counted likewise. A percentage is null where the mean size is within the margin. Agreement between methods doesn't show that they're right.", "quantities": [{"quantity": "the barrier for one neutral atom to pass through, from where it lands on the upper face (0 where it falls into the opening; a low one can hide a deep trap, as it leaves out the energy to get away), in eV", "methods_and_checks": ["Plane-wave PAW DFT in our DFT code, on a neutral, free-standing sheet. r²SCAN+rVV10 (in TaS₂ and NbS₂, rev-vdW-DF2) relaxed the minima and paths, which the learned potential PET-MAD-S 1.6 proposed, and the other functionals are single points at its structures. The barriers are unchecked, as we found no measured one for a metal's passage through a known opening. Against related measurements, mostly on supported sheets or bulk crystals, r²SCAN+rVV10 missed two of our marks. Taking a top under the free atom's energy plus 0.3 eV as passable, it gave 4 of 5 reported outcomes (3 of them inferred with DFT's help), but not the only one that was blocked, Au at bilayer silica. For K on graphene it gave a binding 46% (0.46 eV) stronger, and a height just over 7% lower, than those on graphite, against marks of 25% and 7%. It met our marks on 6 bond lengths in graphene's holes (1.2% off on average; 4 are EXAFS fits of N-doped carbon powders) and on adatoms' sites and magnetism (5 of 6 right, but not Co's site). The search can miss a lower path or minimum. A second one, with other random starts and twice the effort, moved 5 of 58 random cases' barriers by over 0.1 eV: one down by 0.4 eV (53%), and four up by 8 to 14%. Another learned potential led DFT to a barrier over 0.1 eV lower in 2 of 27 (by 4 to 5%), and to such a deeper minimum in 1 of 28 (by 7% of its binding). Cells about twice as large moved 10 barriers by 0.05 eV on average (1.5% of their mean, but 45% of the smallest), and their binding energies by up to 7%, though the cases that depend most on the k-mesh weren't among them. In 4 cases VASP, on the same structures, differed by up to 0.02 eV in the barrier (at most 8%) and up to 0.13 eV in the binding energy (29% of that one)."], "members": [{"member": "0%", "note": "In r²SCAN+rVV10 the cell's moment is 5 μB at the upper landing and 1 at the top, so the barrier assumes that the spin changes freely on the way. The finer k-mesh moved r²SCAN+rVV10's binding energy from 0.29 to 0.41 eV, so it probably depends on the cell's size too.", "r²SCAN+rVV10": 8.27, "HSE06+rVV10": 9.26, "rev-vdW-DF2": 7.08, "RPBE": 7.13}, {"member": "2%", "note": "In r²SCAN+rVV10 the cell's moment is 5 μB at the upper landing and 3 at the top, so the barrier assumes that the spin changes freely on the way. The finer k-mesh moved r²SCAN+rVV10's binding energy from 0.46 to 0.58 eV, so it probably depends on the cell's size too.", "r²SCAN+rVV10": 7.65, "HSE06+rVV10": 8.31, "rev-vdW-DF2": 6.89, "RPBE": 7.23}, {"member": "4%", "note": "In r²SCAN+rVV10 the cell's moment is 5 μB at the upper landing and 3 at the top, so the barrier assumes that the spin changes freely on the way. The finer k-mesh moved r²SCAN+rVV10's binding energy from 0.63 to 0.74 eV, so it probably depends on the cell's size too.", "r²SCAN+rVV10": 5.63, "HSE06+rVV10": 5.96, "rev-vdW-DF2": 5.13, "RPBE": 5.85}, {"member": "6%", "note": "In r²SCAN+rVV10 the cell's moment is 5 μB at the upper landing and 3 at the top, so the barrier assumes that the spin changes freely on the way.", "r²SCAN+rVV10": 3.03, "HSE06+rVV10": 3.45, "rev-vdW-DF2": 2.49, "RPBE": 3.04}], "agreement": {"margin": 0.1, "all methods": {"on_each_member's_sign": {"agree": 4, "disagree": 0}, "on_each_pair's_order": {"disagree": 0, "too_close_to_tell": 1}}, "HSE06+rVV10 against r²SCAN+rVV10": {"on_each_member's_sign": {"agree": 4, "disagree": 0}, "on_each_pair's_order": {"agree": 6, "disagree": 0}, "mean_difference": 0.6, "mean_absolute_difference_as_percent_of_the_mean_size": 9.8, "mean_absolute_difference_in_changes_between_members_as_percent_of_their_mean_size": 12.5}, "rev-vdW-DF2 against r²SCAN+rVV10": {"on_each_member's_sign": {"agree": 4, "disagree": 0}, "on_each_pair's_order": {"agree": 6, "disagree": 0}, "mean_difference": -0.747, "mean_absolute_difference_as_percent_of_the_mean_size": 12.2, "mean_absolute_difference_in_changes_between_members_as_percent_of_their_mean_size": 12.9}, "RPBE against r²SCAN+rVV10": {"on_each_member's_sign": {"agree": 4, "disagree": 0}, "on_each_pair's_order": {"disagree": 0, "too_close_to_tell": 1}, "mean_difference": -0.332, "mean_absolute_difference_as_percent_of_the_mean_size": 7.3, "mean_absolute_difference_in_changes_between_members_as_percent_of_their_mean_size": 25.4}}}, {"quantity": "the atom's binding energy in the deepest minimum that was found at the opening with the sheet's atoms in their places, from the free atom (positive where it binds), in eV", "methods_and_checks": ["Plane-wave PAW DFT in our DFT code, on a neutral, free-standing sheet. r²SCAN+rVV10 (in TaS₂ and NbS₂, rev-vdW-DF2) relaxed the minima and paths, which the learned potential PET-MAD-S 1.6 proposed, and the other functionals are single points at its structures. The barriers are unchecked, as we found no measured one for a metal's passage through a known opening. Against related measurements, mostly on supported sheets or bulk crystals, r²SCAN+rVV10 missed two of our marks. Taking a top under the free atom's energy plus 0.3 eV as passable, it gave 4 of 5 reported outcomes (3 of them inferred with DFT's help), but not the only one that was blocked, Au at bilayer silica. For K on graphene it gave a binding 46% (0.46 eV) stronger, and a height just over 7% lower, than those on graphite, against marks of 25% and 7%. It met our marks on 6 bond lengths in graphene's holes (1.2% off on average; 4 are EXAFS fits of N-doped carbon powders) and on adatoms' sites and magnetism (5 of 6 right, but not Co's site). The search can miss a lower path or minimum. A second one, with other random starts and twice the effort, moved 5 of 58 random cases' barriers by over 0.1 eV: one down by 0.4 eV (53%), and four up by 8 to 14%. Another learned potential led DFT to a barrier over 0.1 eV lower in 2 of 27 (by 4 to 5%), and to such a deeper minimum in 1 of 28 (by 7% of its binding). Cells about twice as large moved 10 barriers by 0.05 eV on average (1.5% of their mean, but 45% of the smallest), and their binding energies by up to 7%, though the cases that depend most on the k-mesh weren't among them. In 4 cases VASP, on the same structures, differed by up to 0.02 eV in the barrier (at most 8%) and up to 0.13 eV in the binding energy (29% of that one)."], "members": [{"member": "0%", "note": "The finer k-mesh moved r²SCAN+rVV10's binding energy from 0.29 to 0.41 eV, so it probably depends on the cell's size too.", "r²SCAN+rVV10": 0.41, "HSE06+rVV10": 0.03, "rev-vdW-DF2": 0.2, "RPBE": -0.24}, {"member": "2%", "note": "The finer k-mesh moved r²SCAN+rVV10's binding energy from 0.46 to 0.58 eV, so it probably depends on the cell's size too.", "r²SCAN+rVV10": 0.58, "HSE06+rVV10": 0.21, "rev-vdW-DF2": 0.33, "RPBE": -0.09}, {"member": "4%", "note": "The finer k-mesh moved r²SCAN+rVV10's binding energy from 0.63 to 0.74 eV, so it probably depends on the cell's size too.", "r²SCAN+rVV10": 0.74, "HSE06+rVV10": 0.38, "rev-vdW-DF2": 0.46, "RPBE": 0.06}, {"member": "6%", "r²SCAN+rVV10": 0.89, "HSE06+rVV10": 0.54, "rev-vdW-DF2": 0.59, "RPBE": 0.2}], "agreement": {"margin": 0.1, "all methods": {"on_each_member's_sign": {"agree": 1, "disagree": 1, "too_close_to_tell": 2}, "on_each_pair's_order": {"agree": 6, "disagree": 0}}, "HSE06+rVV10 against r²SCAN+rVV10": {"on_each_member's_sign": {"agree": 3, "disagree": 0, "too_close_to_tell": 1}, "on_each_pair's_order": {"agree": 6, "disagree": 0}, "mean_difference": -0.365, "mean_absolute_difference_as_percent_of_the_mean_size": 55.7, "mean_absolute_difference_in_changes_between_members_as_percent_of_their_mean_size": 6.3}, "rev-vdW-DF2 against r²SCAN+rVV10": {"on_each_member's_sign": {"agree": 4, "disagree": 0}, "on_each_pair's_order": {"agree": 6, "disagree": 0}, "mean_difference": -0.26, "mean_absolute_difference_as_percent_of_the_mean_size": 39.7, "mean_absolute_difference_in_changes_between_members_as_percent_of_their_mean_size": 18.8}, "RPBE against r²SCAN+rVV10": {"on_each_member's_sign": {"agree": 1, "disagree": 1, "too_close_to_tell": 2}, "on_each_pair's_order": {"agree": 6, "disagree": 0}, "mean_difference": -0.672, "mean_absolute_difference_as_percent_of_the_mean_size": 102.7, "mean_absolute_difference_in_changes_between_members_as_percent_of_their_mean_size": 8.1}}}]}